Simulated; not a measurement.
{"formula": "NaAg4F7", "space_group": "P1", "property": "effective masses", "method": {"name": "r²SCAN without spin–orbit coupling or phonons, as the bare bands' conductivity masses, averaged over each edge's carriers at 300 K", "program": "The DFT code and BoltzTraP2 26.3.1"}, "notes": ["A carrier's mass is the harmonic mean over directions.", "The distance to the next band is the least at one k-point, among the states within 0.1 eV of the edge.", "The moments are held in their order, which a real crystal may have lost at 300 K. Another order, even of nearly the same energy, can halve or double a heavy mass.", "Values are capped at 50 mₑ. A heavier mass is only rough, and the interpolation's noise can make it far too light.", "The remaining notes are on the crystal's structure and ground state.", "r²SCAN can choose the wrong magnetic order, or give one to a crystal that really has none."], "caution": "Some of these results are doubtful; see the notes after them.", "values": {"electron_mass_mₑ": 14, "electron_masses_by_direction_mₑ": {"at 13° from [011]": 7.2, "at 14° from [1−11]": 16, "at 9° from the normal to the bc plane": "over 50"}, "electron_density_of_states_mass_mₑ": 12, "effective_density_of_conduction_states_at_300_K_per_cm3": 1.1e+21, "distance_to_the_next_conduction_band_of_its_spin_eV": 0.06, "hole_mass_mₑ": 12, "hole_masses_by_direction_mₑ": {"at 8° from b": 5.7, "at 8° from the normal to the bc plane": 21, "at 4° from the normal to the ab plane": 34}, "hole_density_of_states_mass_mₑ": 12, "effective_density_of_valence_states_at_300_K_per_cm3": 1e+21, "distance_to_the_next_valence_band_of_its_spin_eV": 0.03}, "structure": {"cell": {"a": 3.297, "b": 5.636, "c": 9.551, "alpha": 105.62, "beta": 92.38, "gamma": 99.84}, "sites": [["Na", "1a", 0, 0, 0], ["Ag", "1a", -0.1182, 0.7722, 0.5822], ["Ag", "1a", 0.2146, 0.3802, 0.7758], ["Ag", "1a", 0.5242, 0.1667, 0.3782], ["Ag", "1a", 0.7597, 0.5506, 0.1582], ["F", "1a", -0.166, 0.7084, 0.7889], ["F", "1a", 0.0767, 0.2948, 0.2211], ["F", "1a", 0.1706, 0.4575, 0.5283], ["F", "1a", 0.4435, 0.8052, 0.0954], ["F", "1a", 0.5801, 0.268, 0.957], ["F", "1a", 0.5854, 0.0835, 0.6292], ["F", "1a", 0.92, 0.8167, 0.3674]], "relaxed_in": "r²SCAN", "starting_structure": "a calculated one from the Alexandria database"}, "ground_state": {"method": "r²SCAN", "program": "dft", "energy_above_hull_meV_per_atom": 2, "magnetic_order": "antiferromagnetic"}, "notes_on_the_results": {"notes": ["Electrons: 7.25 mₑ at 13° from [011], 15.5 at 14° from [1−11] and 120 at 9° from the normal to the bc plane, with a harmonic mean of 14.2. Their density-of-states mass, with all bands and valleys, is 12.5 mₑ. At the edge's own wavevector, the next band of its spin lies 0.12 eV higher. Among the states within 0.1 eV of the edge, that vertical distance falls to about 0.06 eV.", "The gap of these bands, 0.58 eV, is well under HSE06's, 1.80, so their edges may be other states than the real ones, or have other shapes.", "The magnetic cell is twice as large as the crystal's primitive cell. That folds the bands, so the next band can be the same one, brought from another wavevector.", "The remaining notes are on the crystal's structure and ground state.", "The crystal's relaxation moved far from the starting structure.", "Without a U, the gap in r²SCAN of a compound with moments on an open d shell can be several times too narrow."], "on_the_method": {"known_error": "We have no test on magnets or on bands as narrow as its electrons' and holes', whose masses depend strongly on the functional, and whose real carriers often hop as small polarons."}}, "run_times": {"this_property": ["r²SCAN single point with band energies, 7 runs (24 atoms, 140 k-points, spin-polarised): from 31 s (bands at 1 k-point) to 2.5 min (bands at 295 k-points) on 16 vCPUs, summing to 9.1 min.", "BoltzTraP2, band interpolation and Boltzmann transport (24 atoms, 18 bands, 346 irreducible k-points): 6 s on 4 vCPUs (AMD EPYC).", "Together these used 2.4 vCPU-hours."]}}